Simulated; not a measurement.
{"formula": "LaTi4N6", "space_group": "Cmcm", "property": "plasma frequency and Fermi velocity", "method": {"name": "r²SCAN", "program": "The DFT code and BoltzTraP2 26.3.1", "known_error": "In our tests on 28 metals, its plasma frequencies missed the measured ones by 13% in the median and were mostly too high, most of all in the magnets Fe and FeSn, at 1.7 and 2.6 times the measured."}, "notes": ["BoltzTraP2 interpolated the bands from 428 irreducible k-points. The sums over the Fermi surface are at 300 K, without spin–orbit coupling. The plasma frequency is Drude's, unscreened. All electrons are taken to have one mean free path λ, which isn't calculated. Correlations that make electrons heavier are left out."], "values": {"plasma_frequency_eV": 2.5, "rms_fermi_velocity_1e5_m_per_s": 3.35, "resistivity_times_mean_free_path_1e-16_ohm_m2": 31.2, "lowest_plasma_frequency_eV": 1.42, "highest_plasma_frequency_eV": 3.73, "resistivity_times_mean_free_path_along_best_axis_1e-16_ohm_m2": 15.8, "resistivity_times_mean_free_path_along_worst_axis_1e-16_ohm_m2": 76.7}, "structure": {"cell": {"a": 3.066, "b": 10.045, "c": 15.678}, "sites": [["La", "4c", 0, 0.1533, 0.25], ["Ti", "8f", 0, 0.1046, 0.6305], ["Ti", "8f", 0, 0.3702, 0.5468], ["N", "4a", 0, 0, 0], ["N", "4c", 0, 0.846, 0.25], ["N", "8f", 0, 0.2679, 0.0833], ["N", "8f", 0, 0.4676, 0.6493]], "relaxed_in": "r²SCAN", "starting_structure": "a calculated one from the Alexandria database"}, "ground_state": {"method": "r²SCAN", "program": "dft", "energy_above_hull_meV_per_atom": 7, "magnetic_order": "none"}, "notes_on_the_results": {"notes": ["The plasma frequency is 3.73 eV along a, 1.69 along b and 1.42 along c, with a root mean square of 2.50. On their own k-mesh, these sums have 0.23 states per eV and atom at the Fermi level.", "The resistivity times λ is 15.8 × 10⁻¹⁶ Ω m² along a, 50.6 along c and 76.7 along b, with a harmonic mean of 31.2."]}, "run_times": {"this_property": ["r²SCAN single point with band energies, 4 runs (22 atoms, 216 k-points): from 30 s (bands at 72 k-points) to 1.7 min (bands at 320 k-points) on 4 vCPUs, summing to 4.1 min.", "r²SCAN single point with band energies (22 atoms, 216 k-points, bands at 428 k-points): 4 s on one H100 GPU.", "BoltzTraP2, band interpolation and Boltzmann transport, 3 runs (22 atoms, 4 bands): from 3 s (428 irreducible k-points) to 4 s (172 irreducible k-points) on 4 vCPUs (Intel Xeon), summing to 11 s.", "Together these used 17 vCPU-minutes and 4 s of an H100."]}}